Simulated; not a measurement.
{"film": "TiSi2", "face": "C49-TiSi₂(021)", "precursor": "Ti(CH3)2Cp2", "co_reactants": ["SiH2Cl2"], "abbreviations": {"CpH": "cyclopentadiene, C5H6", "Cp": "cyclopentadienyl, C5H5"}, "about": "A calculated cycle of thermal atomic layer deposition (ALD), in growth on one face of the film itself, so it says nothing of nucleation on another material. Its values are calculated, and use a measurement only where they say so. The precursor and the process may never have been tried, and volatility wasn't calculated. * marks an adsorbed species, (g) a gas and (s) a solid. Formulas show which atoms are joined, and no multiple bonds.", "caveat": "In rev-vdW-DF2's tests of this slab with Cl, CO and an adatom, a finer k-mesh than the energies' moved an energy of adsorption by up to 0.010 eV (0.7%), a wider cell (where the site was the same) by 0.01 eV (0.8%), and more held layers by 0.04 eV (3.3%), where the percentages are of those energies' mean size. By rev-vdW-DF2's static energies this ending would take up more Si even at the film's Si-poor limit, so a lone fragment here binds to a face that would probably be partly covered. The solid TiSi2 of a cycle's reactions is the usual form, against which this one's static energy is -0.015 eV an atom in rev-vdW-DF2. The film is taken to be this form of the crystal, though it may grow in another, or be amorphous.", "series": ["Thermal ALD on C49-TiSi₂(021) with SiH2Cl2, in which the metal's precursor changes", "Thermal ALD on C49-TiSi₂(021) from Ti(CH3)2Cp2, in which the co-reactant changes", "Thermal ALD from Ti(CH3)2Cp2 and SiH2Cl2, in which the film or its face changes"], "conditions": "Ti(CH3)2Cp2 at 10 Pa for 2 s, then SiH2Cl2 at 100 Pa for 10 s, each followed by 5 s in vacuum.", "method": {"slab": "The slab was cut from the crystal at rev-vdW-DF2's lattice (a = 3.537, b = 13.585, c = 3.572 Å), and is 8.6 Å thick, with its lowest 56% of atoms held and Si outermost. In rev-vdW-DF2 it had the lowest surface energy, by only 0.1%, of 34 endings of 9 low-index faces that aren't polar, each in its smallest cell, at chemical potentials midway between those of the film's equilibria with its two neighbouring solids.", "dft": "Plane-wave PAW DFT in our DFT code. Each adsorbed fragment and each step was calculated alone on a slab about 11 to 14 Å wide. Learned potentials proposed poses and paths, and rev-vdW-DF2 gave the structures and the adsorbates' harmonic vibrations. r²SCAN+rVV10, optB88-vdW and RPBE are single points on those. optB88-vdW is close kin to rev-vdW-DF2, so their agreement shows little. RPBE has no dispersion, and can leave a molecule unbound on those structures, which acts as a false barrier to its landing, so its kinetics means little for bulky precursors.", "network": "The steps were listed by rule: the loss of each ligand, the scissions of small fragments, chosen transfers of H and of ligands, and the ways to volatile products. A step outside that list may be faster. A metal complex or silane that any of our cycles doses is taken only in the pose in which it lands, even where a step makes it on the face. Some have a form that is lower by 0.2 to about 2 eV, so such a step can be far too slow. A larger ligand breaks down only by the one or two routes that a rough search with the learned potential PET-MAD found easiest, and takes H in one order. That choice matters: for one Ru precursor, adding other cycles' carbon fragments cut the growth 7 to 600 times, and the precursor's own deposition thousands of times.", "rates": "Harmonic transition-state theory, on the adsorbates' own modes less a saddle's lowest, with those under 50 cm⁻¹ raised to that, and ideal gases with their full entropy. There's no tunnelling, and equivalent paths count once. Diffusion and a molecule's landing in its adsorbed state are assumed to have no barrier. An atom joins or leaves a solid, with no barrier, as a bare adatom. On a flat face a lone one usually lies well above the solid, so the last ligand may leave more easily at a real step or island. A metal atom can also do so with one of the face's O, as at a kink, and in a further run with one halogen. Either can give etching, which may or may not be real. Where DFT's layers of a compound film's own elements, or of Al or Zn, gather into islands, atoms also pass straight between those and the solids, which can speed etching as well as growth, though a step's values are a lone adatom's. Other atoms first have to leave theirs.", "simulation": "Our own mean-field rate equations, with 15 sites a nm² and nothing fitted to measurements, ran from the clean face for up to 100 cycles. Residues can go on building up for thousands, so even a growth that isn't marked as still changing may later fall, or stop. By-products never return, one with a metal, Si or B but no C or H leaves no faster than its vapour pressure in that functional allows (where it isn't also a reactant, and the calculated solids and 100 Pa of O2 can make it up; RPBE's is often many powers of ten above the others', and can give false etching), and the face keeps its structure. In a cycle, residues stay on top and block the face, and a solid that their chemical potentials favour is only noted. The precursor was also run by itself, on the steps that all its cycles on this face share, and once more with its metal's carbides, nitrides, oxides and phosphides free to grow and one atomic layer of the film within reach. Any carbon of its own can also become graphite, with no barrier, in a third such run, and in no other. In those three its own O, and its N except on a nitride, are crowded as its other fragments are. No other solid has a surface of its own, so the model can miss the growth of an oxide that ends a real window. The cycles ended sooner only where they repeated exactly, or were very slow to integrate. Any others are marked as still changing if their deposit varied by over 5% plus 0.005 atoms a nm² in the last 30, unless they swing. A swing's mean can depend on the time steps. The metal and each calculated compound of the film's two elements can grow, with no barrier to nucleation or to mixing, though a bare metal atom reaches a compound only through its pure solid, and one atomic layer of the earlier film can react in each cycle, or in the whole of a reactant's run by itself. Many windows rest on that depth. Si or B that nothing takes up stays adsorbed, so its dose limits itself by assumption. Bare foreign adatoms that are under 1e-20 a site name no solid, unless the face also holds islands of them, or bare carbon chains.", "crowding": "A fragment's binding weakens as in DFT's layers of it, or of one with the same two or more atoms other than H, and steeply beyond the densest, which a small cell can make too sharp for a large ligand. Any other, and NH3, is raised by the layer's spreading pressure times its van der Waals footprint, and if it's volatile by at most its binding. Any attraction in DFT's layers is left out, unless single atoms gather into islands. A gas with a calculated vapour pressure counts as volatile above 1e-4 Pa, a sharp switch that can itself start or stop the growth. Only this cycle's own layers lend their curves, so another cycle on this face may crowd the same fragment differently. A molecule that may lie on top of the layer takes almost no room, so one that evaporates slowly can pile up past a layer. A metal complex's saddle is raised as its reactants are, and any other by the mean of its two sides. There are no hydrogen bonds between unlike species, so NH3 and H2O are hindered too much. In 5678 of our rev-vdW-DF2 calculations of a fragment or a saddle in a layer of another, made after this rule was chosen, the mean rise was 0.52 eV, and 0.80 eV by this rule, whose mean error was 0.50 eV (77% of the rises' mean size). 40% of those layers were of O, CO, Cl or F, and 75% on pure metals. A full layer can jam, since a step's products need their whole size in it, which can give a false lack of growth. Growth can be very sensitive to those sizes: making one residue 7% smaller cut one cycle's a hundredfold, and giving fragments that differ only in H their own sizes, in place of one, moved some onsets by over 200 K, in several functionals alike. The model also assumes that H crowds only H, that bare metal atoms crowd only each other, that a co-reactant's own O, N, halogen, Si, B, Al or Zn species crowd only each other (but for O beside a halide or oxide precursor), and that all the rest crowd each other. In DFT's layers those groups do crowd each other. The assumption stands in for a real layer's defects and for reactions on top of it, so the groups' amounts can add up to more than a real face holds. One further run has a single group. Where a layer was calculated in two cells, and its lone fragment binds more strongly in the wider one than in the narrower, that gain is left out, as is any smaller repulsion."}, "checks_against_measurements": ["This model missed our pass mark against published processes (70% of each outcome right, and temperatures within 50 K, better than guessing their median and 75% in order). So did an earlier version, whose cases guided its changes. It ran at its own doses, on flat faces, and is fitted to no case, but wasn't built blind to any. Growth counted, self-limited or not, at any temperature that the paper tried, unless one foreign solid stayed favoured. The figures are rev-vdW-DF2's. Its new cases are too few for a pass. Of 6 processes that grew the metal, it grew it in 3, but all of those are just old cases with one more dose. In 6 that grew an oxide or a nitride, it grew no metal, but nothing else either. For 7 precursors, its temperatures of decomposition were a mean 219 K from the published ones (42% of the absolute temperature; +162 K with its sign), or 120 K (23%; +40 K) if their carbon can become graphite, against 85 K for guessing their median. Many of the published ones are only upper bounds, and one is disputed. On the old cases, which are no test of the changes, it grew the metal in 19 of the 24 that did (RPBE in 4, and rev-vdW-DF2 in 2 if every adsorbate crowds every other), and wrongly in 3 of the 11 that didn't. It was off by 78 K (16%; +58 K) in 18 lowest reported temperatures of growth, against 47 K for guessing, and by 267 K (50%; +255 K) in 8 of decomposition, or 126 K (24%; +37 K) with graphite, against 86 K. Temperatures outside 50 to 650 °C count as those ends, and without graphite 9 of the 15 precursors didn't decompose below 650 °C. Most of the processes that grew the metal burn the ligands of Ru, Rh or Ir, and none confirms the model's growth from a chloride, or of a silicide or an aluminide.", "The model also missed our pass mark on published processes for Co, Cu, Ni, Pt, W and four nitrides, with no silicide or aluminide among them. They were listed beforehand, but the model was then changed after runs on closely related cycles, and a few weren't calculated. In rev-vdW-DF2 it grew the metal in 13 of 15 that did (7 if every adsorbate crowds every other, and 4 in RPBE), though two of those were only a Cu precursor's own decomposition. The count stayed at 13 until more of nitrogen's steps were added, which made it 14, but that came after these results had been seen, so the gain is no test. It grew the metal in just 2 of 12 more that had been set aside as poorer tests. It grew a conducting nitride in 2 of 10 that did, and only from 450 °C. Of 28 that gave an oxide, another nitride or nothing, it wrongly grew the conductor in 11 (4 with that crowding), and nothing in 14. With O₂ or O₃ as the only co-reactant, all 12 processes of Co, Cu, Ni and W really gave oxides, but it gave the metal in 7. It was off by a mean 122 K (23% of the absolute temperature; +89 K with its sign) in 11 lowest reported temperatures of growth, most of all on the nitrides, against 79 K for guessing their median. In 11 temperatures of decomposition, many only bounds and none on Cu or Ni, it was off by 264 K (51%; +264 K), or 135 K (26%; +84 K) with graphite, against 66 K. Those figures count as 650 °C the 2 that didn't grow below that, and the 7 that didn't decompose (1 with graphite).", "Against the tabulated enthalpies of 26 whole reactions of 12 precursors (halides, carbonyls and RuO₄), for each molecule of precursor, the mean absolute error was 1.57 eV (47% of the mean size) in rev-vdW-DF2, 1.59 (47%) in r²SCAN+rVV10, 1.94 (57%) in optB88-vdW and 1.76 (52%) in RPBE. Every one was too far uphill in every method, so the methods' spread doesn't show this error. VASP repeated three of them in all but RPBE, and was a further 0.05 to 0.36 eV uphill (2% to 13% of the error). In rev-vdW-DF2, 93 differences between them of over 0.3 eV (5.1 on average) were 15% off, and 95% had the right sign. So rev-vdW-DF2 missed our pass mark (0.5 eV and 15%). For 3 that burn two precursors' ligands, the mean absolute error was 5.53 eV (8.9% of the mean size) in rev-vdW-DF2, 4.46 (7.1%) in r²SCAN+rVV10, 5.67 (9.1%) in optB88-vdW and 4.88 (7.8%) in RPBE. So rev-vdW-DF2 missed our pass mark (the same).", "Against 15 barriers of small molecules on Ru, Rh, Ir and NiAl, derived from measurements (three are those of functionals that match molecular beams, one of them RPBE), the mean absolute error was 0.41 eV (46% of the mean size) in rev-vdW-DF2, 0.50 (55%) in r²SCAN+rVV10, 0.35 (39%) in optB88-vdW and 0.16 (18%) in RPBE. On average rev-vdW-DF2 put the 7 from the gas 0.56 eV (77%) too low, the 5 splittings on the surface 0.29 eV (31%) too low and the 3 recombinations 0.28 eV (22%) too high. In rev-vdW-DF2, 29 differences between them of over 0.2 eV (0.87 on average) were 58% off, and 86% had the right sign. So rev-vdW-DF2 missed our pass mark (0.2 eV and 25%, with differences under 50% off and 85% right in sign). RPBE met it. Trends between faces are barely tested. No measured case had a halogen, a precursor or a large ligand, or was on Mo or a silicide.", "Against 9 binding energies of H, O and small molecules on Ru, Rh and Ir, derived from measurements, the mean absolute error was 0.33 eV (29% of the mean size) in rev-vdW-DF2, 0.49 (43%) in r²SCAN+rVV10, 0.33 (29%) in optB88-vdW and 0.29 (25%) in RPBE. In rev-vdW-DF2, all of them were too strong. RPBE's error is mostly that of NH₃ and two alkanes, which it binds too weakly or not at all. In rev-vdW-DF2, 7 differences between them of over 0.2 eV (0.61 on average) were 25% off, and 100% had the right sign. So rev-vdW-DF2 missed our pass mark (0.2 eV and 25%, with differences under 50% off and 85% right in sign). Trends between faces are barely tested. No measured case had a halogen, a precursor or a large ligand, or was on Mo or a compound."], "this_network": {"fragments": 104, "steps": {"with a saddle": 141, "with no saddle on their lowest proposed path": 3, "with an estimated top": 3, "dropped, since a fragment of theirs falls apart by itself": 1}, "layers": 14}, "how_steps_are_given": "Each functional's list is the reaction energy and the barrier (electronic, in eV), and log10 of the rate constant per second at 200, 300 and 400 °C. All are for the bare face, and count from reactants that lie apart, so crowding changes them. A rate is the constant times each reactant's coverage, and a landing's is for one site at its dose's pressure. The bonds and the prefactor are rev-vdW-DF2's, and the prefactor goes with the electronic barrier at 300 °C. The lists of fastest steps rank only scissions, chosen transfers and desorption, and not additions or most other reverse steps, which may be faster.", "cycle": {"simulation": "rev-vdW-DF2's at 400 °C", "outcome": "no growth of TiSi2, with solid C favoured", "route": "A closed route for one unit of film, which doesn't run at any useful rate. It's pieced together from the commonest steps in any of that simulation's cycles, with a preference for taking up a co-reactant and for ordinary by-products.", "net": {"reaction": "Ti(CH3)2Cp2(g) + 31/3 SiH2Cl2(g) → TiSi2(s) + 25/3 SiCl2(g) + 6 C2H4(g) + 13/3 H2(g) + 4 HCl(g)", "electronic energy, and free energy at 200, 300 and 400 °C with each gas at 1 bar, in eV": {"rev-vdW-DF2": [15.37, 7.01, 5.35, 3.69], "r²SCAN+rVV10": [18.83, 10.47, 8.8, 7.15], "optB88-vdW": [15.83, 7.47, 5.8, 4.15], "RPBE": [13.69, 5.33, 3.66, 2.01]}, "agreement": "The functionals agree on the sign at 300 °C, where they differ by up to 5.14 eV, or 87% of its mean size.", "by_other_methods": {"about": "Enthalpy at 298 K, partly from measurement. The gases and the solid's free atoms are in each method, in Gaussians, with rev-vdW-DF2's vibrations. The atoms condense by their elements' measured enthalpies of sublimation (CRC Handbook, 2000), and a compound forms from its elements in rev-vdW-DF2. It has no spin–orbit coupling, whose lowering of a heavy atom would put deposition further downhill. No rate or simulation uses it. Against the tabulated enthalpies of 12 reductions of gaseous halides and oxides by H₂, the mean absolute error was 0.46 eV (20% of the mean size) in ωB97M-V, 0.55 (23%) in ωB97M(2) and 0.35 (15%) in CCSD(T). So ωB97M-V missed our pass mark (0.5 eV and 15%). On the 26 reactions by which the slabs' methods were checked, the mean absolute error was 0.72 eV (21% of the mean size) in ωB97M-V, 0.85 (25%) in ωB97M(2) and 0.32 (9.4%) in CCSD(T). On the 3 that burn ligands, the mean absolute error was 1.68 eV (2.7% of the mean size) in ωB97M-V, 1.68 (2.7%) in ωB97M(2) and 0.32 (2.1%) in CCSD(T) (on the 1 that gave a value). No scored case had Rh or Ir.", "enthalpy_at_25_°C_eV": {"CCSD(T)": 16.55, "ωB97M-V": 15.53, "ωB97M(2)": 16.58}}}, "doses": [{"dose": "Ti(CH3)2Cp2", "sum": "Ti(CH3)2Cp2(g) → Ti(Cp)* + 7/3 CHCC* + 13/3 H2(g)", "steps": [{"step": "Ti(CH3)2Cp2(g) → Ti(CH3)2Cp2*", "rev-vdW-DF2": [-1.26, 0.0, 3.7, 3.7, 3.7], "r²SCAN+rVV10": [-1.41, 0.0, 3.7, 3.7, 3.7], "optB88-vdW": [-1.31, 0.0, 3.7, 3.7, 3.7], "RPBE": [0.0, 0.0, -2.2, -2.0, -1.8]}, {"step": "Ti(CH3)2Cp2* → Ti(CH3)Cp2* + CH3*", "note": "Its top isn't a converged saddle, but is held where a learned potential's was.", "rev-vdW-DF2": [-0.61, 0.3, 8.4, 9.0, 9.4], "r²SCAN+rVV10": [-0.84, 0.33, 8.1, 8.7, 9.2], "optB88-vdW": [-0.54, 0.3, 8.4, 9.0, 9.4], "RPBE": [-0.62, 0.7, 4.2, 5.5, 6.5], "log10_prefactor": 11.7}, {"step": "Ti(CH3)Cp2* → TiCp2* + CH3*", "note": "Its lowest proposed path had no saddle. Any further barrier is the height of a pose on that path over the lowest one.", "rev-vdW-DF2": [-1.31, 0.0, 13.0, 13.1, 13.1], "r²SCAN+rVV10": [-1.25, 0.0, 13.0, 13.1, 13.1], "optB88-vdW": [-1.26, 0.0, 13.0, 13.1, 13.1], "RPBE": [-0.68, 0.04, 11.6, 11.7, 11.8], "log10_prefactor": 13.1}, {"step": "TiCp2* → Ti(cyclo[CCHCHCHCH])(Cp)* + H*", "rev-vdW-DF2": [-1.11, 0.25, 11.6, 11.9, 12.0], "r²SCAN+rVV10": [-1.15, 0.25, 11.6, 11.8, 12.0], "optB88-vdW": [-1.01, 0.3, 11.1, 11.4, 11.7], "RPBE": [-0.92, 0.35, 10.6, 11.0, 11.3], "bonds_at_the_saddle": "C–H 1.48 Å", "log10_prefactor": 14.1}, {"step": "Ti(cyclo[CCHCHCHCH])(Cp)* → Ti(Cp)* + cyclo[CCHCHCHCH]*", "rev-vdW-DF2": [0.23, 1.17, 1.3, 3.3, 4.8], "r²SCAN+rVV10": [0.23, 1.14, 1.6, 3.6, 5.0], "optB88-vdW": [0.37, 1.07, 2.2, 4.2, 5.5], "RPBE": [0.43, 1.12, 1.7, 3.7, 5.2], "bonds_at_the_saddle": "Ti–C 2.66 Å", "log10_prefactor": 13.6}, {"step": "cyclo[CCHCHCHCH]* → cyclo[CCCHCHCH]* + H*", "rev-vdW-DF2": [-0.4, 0.26, 11.3, 11.6, 11.8], "r²SCAN+rVV10": [-0.45, 0.28, 11.0, 11.4, 11.7], "optB88-vdW": [-0.4, 0.26, 11.3, 11.6, 11.9], "RPBE": [-0.39, 0.07, 13.0, 13.1, 13.1], "bonds_at_the_saddle": "C–H 1.54 Å", "log10_prefactor": 13.9}, {"step": "cyclo[CCCHCHCH]* → CCHCHCHC*", "rev-vdW-DF2": [0.38, 1.5, -1.7, 1.1, 3.0], "r²SCAN+rVV10": [0.32, 1.6, -2.7, 0.2, 2.3], "optB88-vdW": [0.31, 1.4, -0.6, 2.0, 3.8], "RPBE": [0.23, 1.25, 1.0, 3.3, 4.9], "bonds_at_the_saddle": "C–C 1.97 Å", "log10_prefactor": 14.3}, {"step": "CCHCHCHC* → CHCHCHC* + C*", "rev-vdW-DF2": [-0.29, 1.02, 2.1, 4.0, 5.4], "r²SCAN+rVV10": [-0.24, 1.11, 1.2, 3.2, 4.7], "optB88-vdW": [-0.28, 0.94, 3.0, 4.7, 6.0], "RPBE": [0.06, 1.01, 2.2, 4.1, 5.4], "bonds_at_the_saddle": "C–C 2.16 Å", "log10_prefactor": 13.0}, {"step": "CHCHCHC* → CCHCHC* + H*", "rev-vdW-DF2": [0.05, 0.71, 7.0, 8.0, 8.8], "r²SCAN+rVV10": [-0.16, 0.75, 6.5, 7.7, 8.5], "optB88-vdW": [0.01, 0.76, 6.4, 7.5, 8.4], "RPBE": [-0.06, 0.76, 6.4, 7.6, 8.4], "bonds_at_the_saddle": "C–H 1.63 Å", "log10_prefactor": 14.3}, {"step": "CCHCHC* → CHCHC* + C*", "rev-vdW-DF2": [-0.46, 1.37, -1.1, 1.4, 3.2], "r²SCAN+rVV10": [-0.46, 1.48, -2.2, 0.5, 2.4], "optB88-vdW": [-0.51, 1.33, -0.6, 1.8, 3.5], "RPBE": [-0.29, 1.39, -1.3, 1.2, 3.0], "bonds_at_the_saddle": "C–C 2.14 Å", "log10_prefactor": 13.5}, {"step": "CHCHC* → CHCC* + H*", "rev-vdW-DF2": [0.44, 1.53, -1.4, 1.2, 3.0], "r²SCAN+rVV10": [0.39, 1.6, -2.2, 0.5, 2.4], "optB88-vdW": [0.44, 1.59, -2.0, 0.7, 2.6], "RPBE": [0.52, 1.63, -2.5, 0.3, 2.2], "bonds_at_the_saddle": "C–H 1.34 Å", "log10_prefactor": 14.6}, {"step": "CH3* → CH2* + H*", "times": "2", "rev-vdW-DF2": [0.42, 0.92, 4.4, 5.9, 6.9], "r²SCAN+rVV10": [0.42, 1.0, 3.5, 5.1, 6.3], "optB88-vdW": [0.41, 0.94, 4.1, 5.7, 6.7], "RPBE": [0.51, 1.01, 3.4, 5.1, 6.2], "bonds_at_the_saddle": "C–H 1.79 Å", "log10_prefactor": 13.9}, {"step": "CH2* → CH* + H*", "times": "2", "rev-vdW-DF2": [-0.33, 0.75, 6.2, 7.3, 8.2], "r²SCAN+rVV10": [-0.45, 0.84, 5.2, 6.6, 7.5], "optB88-vdW": [-0.29, 0.82, 5.4, 6.8, 7.7], "RPBE": [-0.23, 0.87, 4.9, 6.3, 7.3], "bonds_at_the_saddle": "C–H 1.64 Å", "log10_prefactor": 14.0}, {"step": "CH* + C* → CHC*", "times": "2/3", "rev-vdW-DF2": [0.67, 1.46, -2.6, 0.1, 2.0], "r²SCAN+rVV10": [0.9, 1.62, -4.4, -1.4, 0.7], "optB88-vdW": [0.71, 1.52, -3.3, -0.5, 1.5], "RPBE": [0.62, 1.4, -2.0, 0.6, 2.4], "bonds_at_the_saddle": "C–C 1.98 Å", "log10_prefactor": 12.9}, {"step": "CHC* → C2* + H*", "times": "2/3", "rev-vdW-DF2": [0.37, 1.25, 1.1, 3.2, 4.7], "r²SCAN+rVV10": [0.26, 1.29, 0.8, 2.9, 4.5], "optB88-vdW": [0.4, 1.29, 0.8, 2.9, 4.5], "RPBE": [0.35, 1.34, 0.1, 2.4, 4.0], "bonds_at_the_saddle": "C–H 1.50 Å", "log10_prefactor": 14.2}, {"step": "2 C* → C2*", "times": "2/3", "rev-vdW-DF2": [0.84, 1.72, -5.1, -1.9, 0.3], "r²SCAN+rVV10": [0.97, 1.95, -7.5, -3.9, -1.4], "optB88-vdW": [0.97, 1.79, -5.8, -2.5, -0.2], "RPBE": [0.67, 1.69, -4.8, -1.6, 0.5], "bonds_at_the_saddle": "C–C 1.94 Å", "log10_prefactor": 13.2}, {"step": "C2* + CH* → CHCC*", "times": "4/3", "rev-vdW-DF2": [-0.15, 1.34, -1.1, 1.4, 3.2], "r²SCAN+rVV10": [-0.05, 1.63, -4.2, -1.2, 1.0], "optB88-vdW": [-0.21, 1.31, -0.7, 1.7, 3.4], "RPBE": [-0.09, 1.5, -2.8, 0.0, 1.9], "bonds_at_the_saddle": "C–C 2.12 Å", "log10_prefactor": 13.2}, {"step": "2 H* → H2*", "times": "13/3", "note": "Its top is the highest of several saddles.", "rev-vdW-DF2": [0.77, 0.95, 3.6, 5.5, 6.8], "r²SCAN+rVV10": [0.99, 1.16, 1.5, 3.7, 5.3], "optB88-vdW": [0.72, 0.92, 4.0, 5.9, 7.1], "RPBE": [0.57, 0.84, 4.9, 6.5, 7.7], "bonds_at_the_saddle": "H–H 0.77 Å", "log10_prefactor": 13.9}, {"step": "H2* → H2(g)", "times": "13/3", "rev-vdW-DF2": [0.05, 0.05, 11.1, 11.0, 11.0], "r²SCAN+rVV10": [0.04, 0.04, 11.2, 11.1, 11.0], "optB88-vdW": [0.06, 0.06, 11.0, 10.9, 10.9], "RPBE": [-0.01, 0.0, 11.7, 11.5, 11.4], "log10_prefactor": 11.5}]}, {"dose": "SiH2Cl2", "sum": "Ti(Cp)* + 31/3 SiH2Cl2(g) + 7/3 CHCC* → TiSi2(s) + 25/3 SiCl2(g) + 6 C2H4(g) + 4 HCl(g)", "steps": [{"step": "Ti(Cp)* → Ti(cyclo[CCHCHCHCH])* + H*", "rev-vdW-DF2": [0.31, 2.03, -7.3, -3.8, -1.4], "r²SCAN+rVV10": [0.26, 2.1, -8.0, -4.4, -1.9], "optB88-vdW": [0.38, 2.15, -8.5, -4.8, -2.2], "RPBE": [0.7, 2.28, -10.0, -6.1, -3.3], "bonds_at_the_saddle": "C–H 1.65 Å", "log10_prefactor": 14.0}, {"step": "Ti(cyclo[CCHCHCHCH])* → Ti* + cyclo[CCHCHCHCH]*", "rev-vdW-DF2": [1.42, 2.31, -10.9, -6.7, -3.7], "r²SCAN+rVV10": [1.44, 2.4, -11.9, -7.4, -4.3], "optB88-vdW": [1.49, 2.24, -10.2, -6.1, -3.2], "RPBE": [1.65, 2.0, -7.6, -4.0, -1.4], "bonds_at_the_saddle": "Ti–C 3.13 Å", "log10_prefactor": 13.6}, {"step": "cyclo[CCHCHCHCH]* → cyclo[CCCHCHCH]* + H*", "values": "as above"}, {"step": "cyclo[CCCHCHCH]* → CCHCHCHC*", "values": "as above"}, {"step": "CCHCHCHC* → CHCHCHC* + C*", "values": "as above"}, {"step": "SiH2Cl2(g) → SiH2Cl2*", "times": "31/3", "rev-vdW-DF2": [-0.33, 0.0, 4.9, 4.8, 4.6], "r²SCAN+rVV10": [-0.33, 0.0, 4.9, 4.9, 4.6], "optB88-vdW": [-0.41, 0.0, 4.9, 4.9, 4.8], "RPBE": [0.16, 0.16, 0.0, 0.5, 0.9]}, {"step": "CHCHCHC* → CCHCHC* + H*", "values": "as above"}, {"step": "CCHCHC* → CHCHC* + C*", "values": "as above"}, {"step": "SiH2Cl2* → SiHCl2* + H*", "times": "31/3", "note": "Its lowest proposed path had no saddle. Any further barrier is the height of a pose on that path over the lowest one.", "rev-vdW-DF2": [-1.03, 0.04, 12.2, 12.4, 12.4], "r²SCAN+rVV10": [-1.17, 0.05, 12.1, 12.2, 12.3], "optB88-vdW": [-0.89, 0.09, 11.7, 11.9, 12.0], "RPBE": [-0.62, 0.23, 10.2, 10.6, 11.0], "log10_prefactor": 12.7}, {"step": "SiHCl2* → SiCl2* + H*", "times": "31/3", "rev-vdW-DF2": [-0.21, 0.46, 8.7, 9.5, 10.0], "r²SCAN+rVV10": [-0.31, 0.57, 7.6, 8.5, 9.2], "optB88-vdW": [-0.16, 0.48, 8.5, 9.3, 9.9], "RPBE": [-0.25, 0.52, 8.2, 9.0, 9.6], "bonds_at_the_saddle": "Si–H 2.22 Å", "log10_prefactor": 13.6}, {"step": "SiCl2* → SiCl* + Cl*", "times": "2", "rev-vdW-DF2": [-0.72, 0.4, 8.2, 9.0, 9.5], "r²SCAN+rVV10": [-0.73, 0.6, 6.2, 7.3, 8.0], "optB88-vdW": [-0.6, 0.45, 7.7, 8.5, 9.1], "RPBE": [-0.56, 0.66, 5.4, 6.7, 7.5], "bonds_at_the_saddle": "Si–Cl 2.38 Å", "log10_prefactor": 12.5}, {"step": "SiCl2* → SiCl2(g)", "times": "25/3", "rev-vdW-DF2": [2.13, 2.13, -4.8, -1.1, 1.5], "r²SCAN+rVV10": [2.53, 2.53, -9.1, -4.6, -1.5], "optB88-vdW": [2.08, 2.08, -4.3, -0.7, 1.9], "RPBE": [1.49, 1.49, 2.0, 4.5, 6.3], "log10_prefactor": 17.6}, {"step": "CHCHC* → CHCC* + H*", "values": "as above"}, {"step": "CHCC* → C2* + CH*", "times": "10/3", "rev-vdW-DF2": [0.15, 1.49, -2.3, 0.4, 2.2], "r²SCAN+rVV10": [0.05, 1.68, -4.3, -1.3, 0.8], "optB88-vdW": [0.21, 1.51, -2.5, 0.2, 2.1], "RPBE": [0.09, 1.6, -3.4, -0.6, 1.4], "bonds_at_the_saddle": "C–C 2.12 Å", "log10_prefactor": 13.5}, {"step": "SiCl* → Cl* + Si*", "times": "2", "rev-vdW-DF2": [-0.18, 0.71, 5.0, 6.3, 7.2], "r²SCAN+rVV10": [-0.22, 0.82, 3.9, 5.4, 6.4], "optB88-vdW": [-0.23, 0.74, 4.7, 6.0, 7.0], "RPBE": [0.05, 0.78, 4.3, 5.7, 6.7], "bonds_at_the_saddle": "Si–Cl 2.57 Å", "log10_prefactor": 12.6}, {"step": "C2* + H* → CHC*", "times": "8/3", "rev-vdW-DF2": [-0.37, 0.89, 4.1, 5.8, 6.9], "r²SCAN+rVV10": [-0.26, 1.03, 2.7, 4.5, 5.9], "optB88-vdW": [-0.4, 0.88, 4.2, 5.8, 6.9], "RPBE": [-0.35, 0.99, 3.0, 4.9, 6.1], "bonds_at_the_saddle": "C–H 1.50 Å", "log10_prefactor": 13.6}, {"step": "C2* → 2 C*", "times": "2/3", "rev-vdW-DF2": [-0.84, 0.88, 4.4, 6.0, 7.1], "r²SCAN+rVV10": [-0.97, 0.98, 3.3, 5.1, 6.4], "optB88-vdW": [-0.97, 0.83, 4.9, 6.4, 7.5], "RPBE": [-0.67, 1.02, 2.9, 4.7, 6.0], "bonds_at_the_saddle": "C–C 1.94 Å", "log10_prefactor": 13.7}, {"step": "CH* + C* → CHC*", "times": "10/3", "values": "as above"}, {"step": "CHC* + H* → C2H2*", "times": "6", "rev-vdW-DF2": [-0.1, 0.41, 8.8, 9.5, 10.0], "r²SCAN+rVV10": [-0.15, 0.45, 8.3, 9.1, 9.7], "optB88-vdW": [-0.12, 0.44, 8.4, 9.2, 9.7], "RPBE": [-0.25, 0.41, 8.7, 9.5, 10.0], "bonds_at_the_saddle": "C–H 1.56 Å", "log10_prefactor": 13.1}, {"step": "C2H2* + H* → CH2CH*", "times": "6", "rev-vdW-DF2": [-0.15, 0.59, 7.4, 8.4, 9.1], "r²SCAN+rVV10": [-0.08, 0.7, 6.2, 7.4, 8.3], "optB88-vdW": [-0.19, 0.65, 6.8, 7.9, 8.7], "RPBE": [-0.23, 0.67, 6.5, 7.7, 8.5], "bonds_at_the_saddle": "C–H 1.62 Å", "log10_prefactor": 13.6}, {"step": "CH2CH* + H* → C2H4*", "times": "6", "rev-vdW-DF2": [0.06, 0.88, 4.0, 5.6, 6.6], "r²SCAN+rVV10": [0.03, 0.93, 3.5, 5.1, 6.2], "optB88-vdW": [0.07, 0.98, 3.0, 4.7, 5.9], "RPBE": [-0.07, 0.98, 3.0, 4.7, 5.9], "bonds_at_the_saddle": "C–H 1.60 Å", "log10_prefactor": 13.3}, {"step": "C2H4* → C2H4(g)", "times": "6", "rev-vdW-DF2": [1.18, 1.18, 4.8, 6.9, 8.3], "r²SCAN+rVV10": [1.41, 1.41, 2.4, 4.9, 6.6], "optB88-vdW": [1.13, 1.13, 5.4, 7.4, 8.7], "RPBE": [0.52, 0.52, 11.9, 12.7, 13.1], "log10_prefactor": 17.3}, {"step": "Cl* + H* → HCl*", "times": "4", "rev-vdW-DF2": [1.66, 1.71, -4.5, -1.3, 0.9], "r²SCAN+rVV10": [1.87, 1.92, -6.7, -3.1, -0.7], "optB88-vdW": [1.63, 1.7, -4.3, -1.2, 1.0], "RPBE": [1.31, 1.49, -2.0, 0.7, 2.6], "bonds_at_the_saddle": "Cl–H 1.43 Å", "log10_prefactor": 13.7}, {"step": "HCl* → HCl(g)", "times": "4", "rev-vdW-DF2": [0.25, 0.25, 11.9, 12.2, 12.4], "r²SCAN+rVV10": [0.24, 0.24, 11.9, 12.2, 12.4], "optB88-vdW": [0.28, 0.28, 11.5, 11.9, 12.2], "RPBE": [0.01, 0.01, 13.0, 13.1, 13.1], "log10_prefactor": 14.4}, {"step": "Ti* → Ti(s)", "reaction_energy_eV": {"rev-vdW-DF2": 0.47, "r²SCAN+rVV10": 0.6, "optB88-vdW": 0.43, "RPBE": 0.49}}, {"step": "1/2 Ti(s) + Si* → 1/2 TiSi2(s)", "times": "2", "reaction_energy_eV": {"rev-vdW-DF2": -0.81, "r²SCAN+rVV10": -0.82, "optB88-vdW": -0.71, "RPBE": -0.78}}]}]}, "competing_reactions": {"fastest_steps_of_each_reactant_and_ligand": {"Ti(CH3)2Cp2*": [{"step": "Ti(CH3)2Cp2* → Ti(CH3)Cp2* + CH3*", "values": "as above"}, {"step": "Ti(CH3)2Cp2* → Ti(CH3)2Cp2(g)", "rev-vdW-DF2": [1.26, 1.26, 5.5, 7.7, 9.2], "r²SCAN+rVV10": [1.41, 1.41, 3.9, 6.3, 8.0], "optB88-vdW": [1.31, 1.31, 5.0, 7.3, 8.8], "RPBE": [0.0, 0.0, 13.0, 13.1, 13.1], "log10_prefactor": 18.8}, {"step": "Ti(CH3)2Cp2* → Ti(CH2)(CH3)Cp2* + H*", "rev-vdW-DF2": [-0.45, 1.24, 1.4, 3.4, 4.8], "r²SCAN+rVV10": [-0.49, 1.32, 0.5, 2.6, 4.2], "optB88-vdW": [-0.46, 1.29, 0.8, 2.9, 4.4], "RPBE": [-0.16, 1.49, -1.3, 1.1, 2.9], "bonds_at_the_saddle": "C–H 1.62 Å", "log10_prefactor": 14.3}], "SiH2Cl2*": [{"step": "SiH2Cl2* → SiH2Cl2(g)", "rev-vdW-DF2": [0.33, 0.33, 12.7, 13.1, 13.1], "r²SCAN+rVV10": [0.33, 0.33, 12.7, 13.1, 13.1], "optB88-vdW": [0.41, 0.41, 11.8, 12.4, 12.7], "RPBE": [-0.16, 0.0, 13.0, 13.1, 13.1], "log10_prefactor": 15.9}, {"step": "SiH2Cl2* → SiHCl2* + H*", "values": "as above"}, {"step": "SiH2Cl2* → SiH2Cl* + Cl*", "note": "Its top is the highest of several saddles.", "rev-vdW-DF2": [-1.32, 0.3, 8.7, 9.2, 9.5], "r²SCAN+rVV10": [-1.44, 0.41, 7.5, 8.2, 8.7], "optB88-vdW": [-1.19, 0.47, 7.0, 7.8, 8.3], "RPBE": [-0.82, 0.83, 3.1, 4.6, 5.6], "bonds_at_the_saddle": "Cl–Si 2.56 Å", "log10_prefactor": 11.8}], "CH3*": [{"step": "CH3* → CH2* + H*", "values": "as above"}, {"step": "CH3* → CH3(g)", "rev-vdW-DF2": [2.7, 2.7, -11.0, -6.2, -2.9], "r²SCAN+rVV10": [2.68, 2.68, -10.7, -6.0, -2.7], "optB88-vdW": [2.64, 2.64, -10.3, -5.7, -2.4], "RPBE": [2.16, 2.16, -5.2, -1.4, 1.2], "log10_prefactor": 17.6}], "(Cp)*": [{"step": "(Cp)* → cyclo[CCHCHCHCH]* + H*", "rev-vdW-DF2": [-0.24, 0.86, 5.6, 7.0, 7.9], "r²SCAN+rVV10": [-0.32, 0.94, 4.7, 6.2, 7.3], "optB88-vdW": [-0.09, 0.89, 5.3, 6.7, 7.7], "RPBE": [0.19, 0.8, 6.3, 7.5, 8.4], "bonds_at_the_saddle": "C–H 1.65 Å", "log10_prefactor": 14.5}, {"step": "(Cp)* → CHCHCHCHCH*", "rev-vdW-DF2": [-0.21, 0.87, 4.2, 5.6, 6.6], "r²SCAN+rVV10": [-0.2, 0.88, 4.1, 5.5, 6.5], "optB88-vdW": [-0.12, 0.97, 3.1, 4.7, 5.9], "RPBE": [0.16, 1.16, 1.1, 3.1, 4.4], "bonds_at_the_saddle": "C–C 2.21 Å", "log10_prefactor": 13.3}]}, "the_precursor_alone": {"about": "One dose and purge of the precursor on the clean face at 400 °C, in rev-vdW-DF2's simulation.", "gases_given_off_less_taken_up_per_nm2": {"H2(g)": 3.4, "Ti(CH3)2Cp2(g)": -0.66}, "left_on_each_nm2": {"Si*": 3.8, "C*": 2.3, "CHCC*": 0.72, "Ti(Cp)*": 0.49, "Ti(cyclo[CCHCHCHCH])*": 0.18, "C2*": 0.088}, "one_of_its_routes": "Ti(CH3)2Cp2(g) → Ti(Cp)* + CHCC* + 5 H2(g) + 4 C*", "steps": [{"step": "Ti(CH3)2Cp2(g) → Ti(CH3)2Cp2*", "values": "as above"}, {"step": "Ti(CH3)2Cp2* → Ti(CH3)Cp2* + CH3*", "values": "as above"}, {"step": "Ti(CH3)Cp2* → TiCp2* + CH3*", "values": "as above"}, {"step": "TiCp2* → Ti(cyclo[CCHCHCHCH])(Cp)* + H*", "values": "as above"}, {"step": "Ti(cyclo[CCHCHCHCH])(Cp)* → Ti(Cp)* + cyclo[CCHCHCHCH]*", "values": "as above"}, {"step": "cyclo[CCHCHCHCH]* → cyclo[CCCHCHCH]* + H*", "values": "as above"}, {"step": "cyclo[CCCHCHCH]* → CCHCHCHC*", "values": "as above"}, {"step": "CCHCHCHC* → CHCHCHC* + C*", "values": "as above"}, {"step": "CHCHCHC* → CCHCHC* + H*", "values": "as above"}, {"step": "CCHCHC* → CHCHC* + C*", "values": "as above"}, {"step": "CHCHC* → CHCC* + H*", "values": "as above"}, {"step": "CH3* → CH2* + H*", "times": "2", "values": "as above"}, {"step": "CH2* → CH* + H*", "times": "2", "values": "as above"}, {"step": "CH* → C* + H*", "times": "2", "rev-vdW-DF2": [0.19, 1.5, -1.5, 1.1, 2.9], "r²SCAN+rVV10": [0.19, 1.67, -3.3, -0.5, 1.6], "optB88-vdW": [0.15, 1.51, -1.6, 1.0, 2.8], "RPBE": [0.3, 1.57, -2.3, 0.4, 2.3], "bonds_at_the_saddle": "C–H 1.61 Å", "log10_prefactor": 14.2}, {"step": "2 H* → H2*", "times": "5", "values": "as above"}, {"step": "H2* → H2(g)", "times": "5", "values": "as above"}]}, "by_thermodynamics": {"about": "Each reactant's most favourable overall reaction by itself or with the film, whatever its rate, among the calculated solids and this network's gases, by rev-vdW-DF2's free energy at 300 °C.", "Ti(CH3)2Cp2": {"reaction": "11/3 TiSi2(s) + Ti(CH3)2Cp2(g) → 22/3 SiC(s) + 14/3 TiC(s) + 8 H2(g)", "electronic energy, and free energy at 200, 300 and 400 °C with each gas at 1 bar, in eV": {"rev-vdW-DF2": [-6.19, -11.1, -11.76, -12.43], "r²SCAN+rVV10": [-6.89, -11.8, -12.46, -13.13], "optB88-vdW": [-7.34, -12.25, -12.91, -13.58], "RPBE": [-2.27, -7.18, -7.84, -8.51]}, "agreement": "The functionals agree on the sign at 300 °C, where they differ by up to 5.07 eV, or 45% of its mean size."}, "SiH2Cl2": {"reaction": "1/2 TiSi2(s) + SiH2Cl2(g) → 2 Si(s) + 1/2 TiCl4(g) + H2(g)", "electronic energy, and free energy at 200, 300 and 400 °C with each gas at 1 bar, in eV": {"rev-vdW-DF2": [-0.24, -0.46, -0.5, -0.54], "r²SCAN+rVV10": [-0.2, -0.42, -0.46, -0.5], "optB88-vdW": [-0.43, -0.65, -0.69, -0.73], "RPBE": [-0.13, -0.35, -0.39, -0.43]}, "agreement": "The functionals agree on the sign at 300 °C, where they differ by up to 0.30 eV, or 59% of its mean size."}}, "decomposition_in_the_gas": {"method": "Single points in Gaussian bases in our DFT code, on PBE0-D3(BJ) structures, for the single steps that a search with the learned potential OrbMol-v2 found likeliest. Saddles have transition-state theory's rates, and bonds that break without one a ceiling, from rejoining at every collision. The rates are for 10 Pa of the vapour in 100 Pa of N2, and are forward ones alone, so less is lost where the products rejoin. Surfaces, chains and routes of several steps aren't counted, and can be far faster. Against 5 measured rates of silanes' and aluminium alkyls' eliminations at high pressure, the rates were off by a mean factor of 18.1 in ωB97M-V, 19.8 in PBE0-D3(BJ) and 86.0 in r²SCAN-D4. As free-energy barriers, in ωB97M-V, 8 differences between them of over 0.2 eV (0.68 on average) were 29% off, and 100% had the right sign. So ωB97M-V missed our pass mark (tenfold, with differences under 50% off and 85% right in sign). No transition metal's rate was checked, nor the slowing at low pressure. These rates aren't in the simulation.", "Ti(CH3)2Cp2": {"fastest_at_400_°C": "Ti(CH3)2Cp2 → Ti(CH3)Cp2 + CH3", "log10 of a ceiling on the calculated channels' forward rate per second at 200, 300 and 400 °C": {"ωB97M-V": [1.0, 4.1, 6.0], "PBE0-D3(BJ)": [1.0, 4.1, 6.0], "r²SCAN-D4": [0.5, 3.6, 5.8], "ωB97M(2)": [-0.6, 2.1, 4.5], "CCSD(T)": [-0.4, 2.2, 4.4]}}, "SiH2Cl2": {"fastest_at_400_°C": "SiH2Cl2 → SiHCl + HCl", "log10 of the calculated channels' forward rate per second at 200, 300 and 400 °C": {"ωB97M-V": [-18.9, -13.3, -9.4], "PBE0-D3(BJ)": [-17.4, -12.1, -8.4], "r²SCAN-D4": [-18.2, -12.7, -8.9], "ωB97M(2)": [-19.7, -14.0, -10.0], "CCSD(T)": [-19.3, -13.6, -9.7]}}}}, "simulated_growth": {"about": "Simulated every 25 °C. Growth is the metal's atoms a nm² in the last cycle, and counts from 0.15. It's unlimited, as in chemical vapour deposition, if it's over 30 or if a dose of the precursor by itself still deposits over a quarter as much after 200 to 1,900 s of it, on the shared steps, which lack any traps or routes that this cycle's add. That deposit may then still be changing, by tenfold or more. What one reactant deposits otherwise is named at about that share, and etching is a net loss of the metal. Such rates assume an endless supply of gas. Self-limited growth needn't be saturated, since the cycle may clear the residues that stop a reactant by itself. A window is where growth is self-limited, the metal's share of the deposit is within 9 at.% of the film's, the precursor doesn't go on depositing with its residues, and no foreign solid is named. One is named only if it's favoured at the end of every dose (in unlimited growth, of the precursor's), among the elements and the incomplete set of compounds, nearly all binary, that were calculated. The face also has to hold over one atom a nm² of each of its foreign elements, even if only in whole ligands, so a solid may be favoured within a window too. Of several, the one that gains most for each of its atoms is named, though another may be more stable. All four functionals put every checked deposition from a halide, a carbonyl or RuO4 too far uphill, by about half of its enthalpy's mean size, so a lack of growth, or etching, may be false even where they agree.", "doubt": "The precursor's carbon has no sink in the model's main runs, so any that stays shuts the face, and limits the growth by assumption. A lack of deposition by the precursor alone, or a window's upper end, is therefore no sign that it's stable. In the other limit, if its carbon can also become graphite with no barrier, which may be too easy, the precursor alone first goes on depositing at 500 °C in rev-vdW-DF2. Only bare C atoms and chains become graphite, so any other fragments can jam the face, and delay that by over 100 K. ", "rev-vdW-DF2": {"outcomes": {"50 °C": "no growth of TiSi2, with solid SiC favoured", "75 to 600 °C": "no growth of TiSi2, with solid C favoured", "625 to 650 °C": "no growth of TiSi2, with solid SiC favoured"}, "°C": [100, 150, 200, 250, 300, 350, 400], "Ti in a cycle": [0, 0, 0, 0, 0, 0, 0], "Si in a cycle": [0, 0, 0, -0.0099, 0, 0, 0], "Ti from the precursor alone, with no sink for its carbon": [0, 0, 0, 0, 0, 0, 0], "Ti from the precursor alone, if its residues can form solids, and its carbon graphite, with no barrier": [0, 0, 0, 0, 0, 0, 0], "still_changing_in_the_last_cycle": "275 to 300 °C", "C left in broken ligands by its first dose": [8.0, 7.7, 7.4, 7.1, 6.7, 5.4, 5.5], "at_400_°C_where_the_cycles_give_no_growth": {"left_on_each_nm2": {"Si*": 14, "C*": 2.1, "CHCC*": 1.3, "Ti(cyclo[CCHCHCHCH])*": 0.48}, "most_limiting_step": "None was confirmed. Making Ti(cyclo[CCHCHCHCH])* → Ti* + cyclo[CCHCHCHCH]* ten times faster both ways raises the growth a few cycles later from 0.0013 to 0.014, the most of 3 tried that pile up no residue, but that gain fades. Over the last 20 of 200 more cycles the mean growth is 0.00036 with that haste, and 0.00092 without. No other step was followed so long."}}, "r²SCAN+rVV10": {"outcomes": {"50 to 650 °C": "no growth of TiSi2, with solid SiC favoured"}, "°C": [100, 150, 200, 250, 300, 350, 400], "Ti in a cycle": [0, 0, 0, 0, 0, 0, 0], "Si in a cycle": [0, 0, 0, 0, 0, -0.0052, 0], "Ti from the precursor alone, with no sink for its carbon": [0, 0, 0, 0, 0, 0, 0], "Ti from the precursor alone, if its residues can form solids, and its carbon graphite, with no barrier": [0, 0, 0, 0, 0, 0, 0], "still_changing_in_the_last_cycle": "350 °C", "C left in broken ligands by its first dose": [8.5, 8.1, 7.7, 7.4, 6.9, 5.8, 5.3], "at_400_°C_where_the_cycles_give_no_growth": {"left_on_each_nm2": {"Si*": 14, "C*": 1.8, "CHCC*": 1.2, "Ti(cyclo[CCHCHCHCH])*": 0.7}, "most_limiting_step": "The face is still slowly filling with C, of which the doses remove less than they bring."}}, "optB88-vdW": {"outcomes": {"50 to 75 °C": "no growth of TiSi2, with solid SiC favoured", "100 to 225 °C": "no growth of TiSi2, with solid C favoured", "250 to 350 °C": "no growth of TiSi2, with solid SiC favoured", "375 to 450 °C": "no growth of TiSi2, with solid C favoured", "475 to 650 °C": "no growth of TiSi2, with solid SiC favoured"}, "°C": [100, 150, 200, 250, 300, 350, 400], "Ti in a cycle": [0, 0, 0, 0, 0, 0, 0], "Si in a cycle": [0, 0, -0.0078, -0.0057, 0, 0, 0], "Ti from the precursor alone, with no sink for its carbon": [0, 0, 0, 0, 0, 0, 0], "Ti from the precursor alone, if its residues can form solids, and its carbon graphite, with no barrier": [0, 0, 0, 0, 0, 0, 0.0095], "still_changing_in_the_last_cycle": "225 to 250 °C", "C left in broken ligands by its first dose": [8.3, 8.1, 7.8, 7.2, 6.2, 4.9, 4.7], "at_400_°C_where_the_cycles_give_no_growth": {"left_on_each_nm2": {"Si*": 13, "C*": 2.4, "CHCC*": 1.4, "Ti(cyclo[CCHCHCHCH])*": 0.21}, "most_limiting_step": "None was confirmed. Making Ti(cyclo[CCHCHCHCH])* → Ti* + cyclo[CCHCHCHCH]* ten times faster both ways raises the growth a few cycles later from 0.0011 to 0.0047, the most of 24 tried that pile up no residue, but that gain fades. Over the last 20 of 200 more cycles the mean growth is 0.0003 with that haste, and 0.00033 without. No other step was followed so long."}}, "RPBE": {"outcomes": {"50 to 650 °C": "no growth of TiSi2"}, "°C": [100, 150, 200, 250, 300, 350, 400], "Ti in a cycle": [0, 0, 0, 0, 0, 0, 0], "Si in a cycle": [0, 0, 0, 0, 0, 0, 0], "Ti from the precursor alone, with no sink for its carbon": [0, 0, 0, 0, 0, 0, 0], "Ti from the precursor alone, if its residues can form solids, and its carbon graphite, with no barrier": [0, 0, 0, 0, 0, 0, 0], "C left in broken ligands by its first dose": [0, 0, 0, 0, 0, 0, 0], "at_400_°C_where_the_cycles_give_no_growth": {"left_on_each_nm2": {"Si*": 3.8}}}, "rev-vdW-DF2, if every adsorbate crowds every other": {"50 to 75 °C": "no growth of TiSi2, with solid SiC favoured", "100 to 400 °C": "no growth of TiSi2, with solid C favoured", "425 to 650 °C": "no growth of TiSi2"}, "rev-vdW-DF2, if a metal atom can join or leave the film with one halogen, as at a kink": {"50 °C": "no growth of TiSi2, with solid SiC favoured", "75 to 600 °C": "no growth of TiSi2, with solid C favoured", "625 to 650 °C": "no growth of TiSi2, with solid SiC favoured"}}, "one_simulated_cycle": {"about": "Cycle 100 of rev-vdW-DF2's simulation at 400 °C, on each nm². Only the largest amounts are given.", "doses": [{"dose": "Ti(CH3)2Cp2", "gases_given_off_less_taken_up": {"H2(g)": 0.015}, "left_after_its_purge": {"Si*": 14, "C*": 2.1, "CHCC*": 1.2, "Ti(cyclo[CCHCHCHCH])*": 0.49, "C2*": 0.21}, "change_in_solids": {}}, {"dose": "SiH2Cl2", "gases_given_off_less_taken_up": {"SiH2Cl2(g)": -67, "SiCl2(g)": 67, "H2(g)": 67}, "left_after_its_purge": {"Si*": 14, "C*": 2.1, "CHCC*": 1.3, "Ti(cyclo[CCHCHCHCH])*": 0.48, "C2*": 0.17}, "change_in_solids": {}}], "atoms_still_piling_up_in_each_cycle": {"C": 0.0067}}, "simulated_window_up_to_400_°C": {"rev-vdW-DF2": "none", "r²SCAN+rVV10": "none", "optB88-vdW": "none", "RPBE": "none", "agreement": "No functional has one.", "rev-vdW-DF2, if every adsorbate crowds every other": "none", "rev-vdW-DF2, if a metal atom can join or leave the film with one halogen, as at a kink": "none"}}